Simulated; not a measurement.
{"material": "Os(0001) on Sn-ended CaSnO₃(010) (orthorhombic perovskite structure)", "family": "metal films on oxides and halides", "design": {"metal": "Os(0001)", "substrate": "CaSnO3(010):Sn"}, "interface": "Os(0001) on Sn-ended CaSnO₃(010) (orthorhombic perovskite structure)", "metal_structure": "hcp", "model": "A clean film on a clean face, at 0 K. It is strained to a common cell with at least six of its atoms to a layer, and never to a smaller one or a multiple of that, even where the two lattices match, so it usually meets the face at many different sites. The work of adhesion is the work to part them, or twice the metal's surface energy if that is less. The contact angle follows from it by the Young–Dupré equation.", "method": "r²SCAN+rVV10 with PAW at 450 eV, in the DFT code. The learned potential PET-MAD searched for the face's reconstruction and the film's placing, and DFT relaxed the lowest that it found, with the ceramic's lower half held and the film's outer layers rigid. There is no dipole correction. Each material's crystal and surface energy, and an insulator's band edges, were calculated once beforehand, and aren't among this design's timed runs.", "check_against_measurements": {"summary": "The work of adhesion was compared with published wetting, mostly read at second hand (Harding 1970, Ogino 1973, Li 1992, Gladkikh 2015, and others). Nearly all is of liquid drops, whose works were divided by 0.78, the median ratio of the liquids' measured tensions to the calculated surface energies. On 46 pairs, changes were 0.73 J/m² off, against 0.84 for predicting none, but changes of substrate alone were no better than predicting none, and Fe, Co and Ni on silica came out about 1 J/m² too low. So the least change is supported only for a change of metal. A single contact angle, fitted to all pairs, does better, at 0.60. Pairs that reacted in the laboratory were left out, though some are allowed here, such as Ti on MgO. The angle was not scored, and the height and the barrier are unchecked. Three pairs that were found later, on Y₂O₃ and BaTiO₃, were missed by 0.4 to 0.6 J/m², and leave those figures nearly as they are. Only 16 of the listed crystals were compared, so the rest are unchecked, as are films of Sb, Bi and compounds.", "properties": {"work of adhesion": {"bar": "missed, with an error in a change of 0.73 J/m² where at most 0.45 was allowed, and 73% of signs right where 80% were needed", "least_change_taken_as_resolved": "0.8 J/m²"}}, "failed": {"a work of adhesion's change between two substrates": "an error in a change of 0.68 J/m², against a bar of 0.45 and 0.60 for predicting no change"}}, "warnings": ["This face's ending names its highest atoms, or an ionic crystal's highest cation, which needn't make up its whole outer plane."], "work_of_adhesion_J_per_m2": 2.46, "work_to_part_J_per_m2": 2.46, "work_to_part_before_sides_relax_J_per_m2": 3.61, "work_to_part_by_PET_MAD_J_per_m2": 1.86, "given_back_as_sides_relax_J_per_m2": {"film": 0.12, "ceramic": 1.03}, "contact_angle_degrees": 109, "metal_surface_energy_J_per_m2": 3.64, "ceramic_surface_energy_mean_of_both_faces_J_per_m2": 1.57, "first_layer_above_highest_ceramic_atom_angstrom": 2.01, "first_layer_to_nearest_ceramic_atom": {"Os–Ca": {"least_angstrom": 4.47, "mean_angstrom": 4.77, "film_atoms": 14, "film_atoms_near_the_least": 9, "near_means_within_angstrom": 0.35}, "Os–O": {"least_angstrom": 2.01, "mean_angstrom": 2.66, "film_atoms": 14, "film_atoms_near_the_least": 7, "near_means_within_angstrom": 0.35}, "Os–Sn": {"least_angstrom": 2.58, "mean_angstrom": 3.0, "film_atoms": 14, "film_atoms_near_the_least": 6, "near_means_within_angstrom": 0.35}}, "in_the_top_angstrom_of_a_cell_of_the_bare_face": "4 O and 2 Sn", "area_angstrom2": 93.5, "film_principal_strains": [0.0609, -0.0247], "angle_as_laid_between_film_shortest_in_plane_bond_and_face_shortest_repeat_degrees": 0.0, "k_mesh": [5, 2, 1], "electron_barrier_with_HSE06_edges_eV": 1.6, "ceramic_HSE06_gap_on_its_mesh_eV": 4.28, "barrier_range_over_the_middle_atoms_eV": 0.48, "barrier_definition": "The bulk's HSE06 conduction edge, lined up on the electrostatic potential at the slab's middle atoms, less the slab's r²SCAN+rVV10 Fermi level. The range is the span of those atoms' line-ups. That span is between single sites of a thin, relaxed slab, and isn't the mean's error. In 173 test designs the innermost atoms alone moved the mean by at most about 0.25 eV.", "bulk_HSE06_and_r2SCAN_edges_seconds_on_16_CPUs": 194, "crystals": ["CaSnO₃ is indexed in Pnma, with a = 5.670 Å, b = 7.870 Å, c = 5.498 Å, as DFT relaxed it. It started from the Crystallography Open Database's entry 9015404, which PET-MAD relaxed first."], "structure_relaxed_by_PET_MAD": {"cell_angstrom": [[5.498, 0.0, 0.0], [0.0, 17.011, 0.0], [0.0, 0.0, 33.742]], "elements": ["Ca", "Ca", "Ca", "Ca", "Ca", "Ca", "O", "O", "O", "O", "O", "O", "O", "O", "O", "O", "O", "O", "Sn", "Sn", "Sn", "Sn", "Sn", "Sn", "O", "O", "O", "O", "O", "O", "Ca", "Ca", "Ca", "Ca", "Ca", "Ca", "O", "O", "O", "O", "O", "O", "O", "O", "O", "O", "O", "O", "Sn", "Sn", "Sn", "Sn", "Sn", "Sn", "O", "O", "O", "O", "O", "O", "Ca", "Ca", "Ca", "Ca", "Ca", "Ca", "O", "O", "O", "O", "O", "O", "O", "O", "O", "O", "O", "O", "Sn", "Sn", "Sn", "Sn", "Sn", "Sn", "O", "O", "O", "O", "O", "O", "Ca", "Ca", "Ca", "Ca", "Ca", "Ca", "O", "O", "O", "O", "O", "O", "O", "O", "O", "O", "O", "O", "Sn", "Sn", "Sn", "Sn", "Sn", "Sn", "O", "O", "O", "O", "O", "O", "Os", "Os", "Os", "Os", "Os", "Os", "Os", "Os", "Os", "Os", "Os", "Os", "Os", "Os", "Os", "Os", "Os", "Os", "Os", "Os", "Os", "Os", "Os", "Os", "Os", "Os", "Os", "Os", "Os", "Os", "Os", "Os", "Os", "Os", "Os", "Os", "Os", "Os", "Os", "Os", "Os", "Os", "Os", "Os", "Os", "Os", "Os", "Os", "Os", "Os", "Os", "Os", "Os", "Os", "Os", "Os"], "positions_angstrom": [[2.871, 0.36, 5.681], [2.871, 6.03, 5.681], [2.871, 11.7, 5.681], [5.37, 3.195, 5.681], [5.37, 8.865, 5.681], [5.37, 14.535, 5.681], [3.223, 2.606, 5.5], [3.223, 8.276, 5.5], [3.223, 13.946, 5.5], [5.018, 5.441, 5.5], [5.018, 11.111, 5.5], [5.018, 16.782, 5.5], [1.713, 4.588, 7.066], [1.713, 10.258, 7.066], [1.713, 15.929, 7.066], [1.03, 1.754, 7.066], [1.03, 7.424, 7.066], [1.03, 13.094, 7.066], [2.73, 2.85, 7.451], [2.73, 8.521, 7.451], [2.73, 14.191, 7.451], [0.014, 0.015, 7.451], [0.014, 5.686, 7.451], [0.014, 11.356, 7.451], [3.796, 1.109, 7.883], [3.796, 6.779, 7.883], [3.796, 12.45, 7.883], [4.446, 3.944, 7.883], [4.446, 9.614, 7.883], [4.446, 15.285, 7.883], [2.822, 5.36, 9.44], [2.822, 11.03, 9.44], [2.822, 16.701, 9.44], [5.422, 2.525, 9.439], [5.422, 8.195, 9.439], [5.422, 13.866, 9.439], [2.181, 3.057, 9.436], [2.181, 8.728, 9.436], [2.181, 14.398, 9.436], [0.565, 0.222, 9.436], [0.565, 5.892, 9.436], [0.565, 11.563, 9.436], [4.416, 3.97, 10.986], [4.416, 9.64, 10.986], [4.416, 15.31, 10.986], [3.829, 1.135, 10.986], [3.829, 6.805, 10.986], [3.829, 12.475, 10.986], [0.001, 17.01, 11.4], [0.001, 5.67, 11.4], [0.001, 11.34, 11.4], [2.747, 2.834, 11.4], [2.747, 8.505, 11.4], [2.747, 14.175, 11.4], [1.084, 1.697, 11.836], [1.084, 7.367, 11.836], [1.084, 13.038, 11.836], [1.665, 4.532, 11.836], [1.665, 10.203, 11.836], [1.665, 15.873, 11.836], [2.688, 0.314, 13.366], [2.684, 5.959, 13.365], [2.678, 11.634, 13.397], [0.073, 3.144, 13.376], [0.071, 8.791, 13.398], [0.049, 14.481, 13.358], [3.308, 2.655, 13.374], [3.297, 8.281, 13.409], [3.294, 13.953, 13.37], [4.955, 5.496, 13.403], [4.949, 11.098, 13.39], [4.94, 16.811, 13.364], [1.686, 4.553, 14.948], [1.68, 10.211, 15.035], [1.666, 15.887, 14.913], [1.082, 1.721, 14.952], [1.086, 7.391, 15.026], [1.041, 13.052, 14.935], [2.758, 2.851, 15.355], [2.769, 8.497, 15.4], [2.716, 14.173, 15.34], [5.504, -0.001, 15.333], [5.521, 5.665, 15.393], [5.475, 11.347, 15.375], [3.838, 1.139, 15.686], [3.87, 6.822, 15.888], [3.77, 12.448, 15.694], [4.432, 3.976, 15.756], [4.433, 9.621, 15.79], [4.397, 15.311, 15.679], [2.888, 5.355, 17.422], [2.744, 11.059, 17.281], [2.821, 16.718, 17.203], [5.473, 2.5, 17.235], [5.466, 8.176, 17.342], [5.388, 13.933, 17.23], [2.197, 3.041, 17.358], [2.196, 8.709, 17.476], [2.102, 14.448, 17.33], [0.605, 0.198, 17.328], [0.626, 5.842, 17.406], [0.539, 11.639, 17.371], [4.424, 3.96, 18.681], [4.445, 9.736, 18.722], [4.297, 15.431, 18.564], [3.952, 1.18, 18.551], [4.028, 6.83, 19.015], [3.788, 12.644, 18.533], [-0.071, 16.95, 19.263], [0.071, 5.466, 19.352], [-0.216, 11.512, 19.295], [2.874, 2.679, 19.278], [2.918, 8.501, 19.368], [2.76, 14.244, 19.264], [0.963, 1.821, 19.718], [1.227, 7.151, 19.808], [0.715, 13.636, 19.742], [1.957, 4.498, 19.739], [1.702, 10.995, 19.841], [1.881, 16.221, 19.73], [6.359, 18.851, 21.75], [9.122, 18.868, 21.83], [7.842, 21.31, 21.783], [6.79, 23.809, 21.817], [10.595, 21.215, 21.846], [9.524, 23.672, 21.813], [8.328, 26.067, 21.917], [7.182, 28.422, 21.791], [11.039, 26.132, 21.916], [9.936, 28.569, 21.868], [8.746, 30.981, 21.87], [7.527, 33.353, 21.747], [11.492, 30.901, 21.719], [10.276, 33.438, 21.844], [7.703, 17.994, 23.87], [10.485, 18.009, 23.914], [9.23, 20.415, 23.91], [8.117, 22.876, 23.899], [6.51, 20.416, 23.891], [10.863, 22.857, 23.893], [9.662, 25.25, 23.952], [8.508, 27.719, 23.958], [6.911, 25.286, 23.957], [11.27, 27.749, 23.931], [10.107, 30.174, 23.938], [8.872, 32.584, 23.924], [7.307, 30.124, 23.888], [11.64, 32.557, 23.878], [6.384, 18.813, 26.086], [9.133, 18.813, 26.086], [7.955, 21.244, 26.086], [6.777, 23.674, 26.086], [10.704, 21.244, 26.086], [9.526, 23.674, 26.086], [8.348, 26.104, 26.086], [7.17, 28.534, 26.086], [11.096, 26.104, 26.086], [9.918, 28.534, 26.086], [8.74, 30.964, 26.086], [7.562, 33.394, 26.086], [11.489, 30.964, 26.086], [10.311, 33.394, 26.086], [7.693, 18.003, 28.242], [10.442, 18.003, 28.242], [9.264, 20.433, 28.242], [8.086, 22.864, 28.242], [6.515, 20.433, 28.242], [10.835, 22.864, 28.242], [9.657, 25.294, 28.242], [8.478, 27.724, 28.242], [6.908, 25.294, 28.242], [11.227, 27.724, 28.242], [10.049, 30.154, 28.242], [8.871, 32.584, 28.242], [7.3, 30.154, 28.242], [11.62, 32.584, 28.242]]}, "structure_relaxed_by_DFT": {"cell_angstrom": [[5.498, 0.0, 0.0], [0.0, 17.011, 0.0], [0.0, 0.0, 33.742]], "elements": ["Ca", "Ca", "Ca", "Ca", "Ca", "Ca", "O", "O", "O", "O", "O", "O", "O", "O", "O", "O", "O", "O", "Sn", "Sn", "Sn", "Sn", "Sn", "Sn", "O", "O", "O", "O", "O", "O", "Ca", "Ca", "Ca", "Ca", "Ca", "Ca", "O", "O", "O", "O", "O", "O", "O", "O", "O", "O", "O", "O", "Sn", "Sn", "Sn", "Sn", "Sn", "Sn", "O", "O", "O", "O", "O", "O", "Ca", "Ca", "Ca", "Ca", "Ca", "Ca", "O", "O", "O", "O", "O", "O", "O", "O", "O", "O", "O", "O", "Sn", "Sn", "Sn", "Sn", "Sn", "Sn", "O", "O", "O", "O", "O", "O", "Ca", "Ca", "Ca", "Ca", "Ca", "Ca", "O", "O", "O", "O", "O", "O", "O", "O", "O", "O", "O", "O", "Sn", "Sn", "Sn", "Sn", "Sn", "Sn", "O", "O", "O", "O", "O", "O", "Os", "Os", "Os", "Os", "Os", "Os", "Os", "Os", "Os", "Os", "Os", "Os", "Os", "Os", "Os", "Os", "Os", "Os", "Os", "Os", "Os", "Os", "Os", "Os", "Os", "Os", "Os", "Os", "Os", "Os", "Os", "Os", "Os", "Os", "Os", "Os", "Os", "Os", "Os", "Os", "Os", "Os", "Os", "Os", "Os", "Os", "Os", "Os", "Os", "Os", "Os", "Os", "Os", "Os", "Os", "Os"], "positions_angstrom": [[2.871, 0.36, 5.681], [2.871, 6.03, 5.681], [2.871, 11.7, 5.681], [5.37, 3.195, 5.681], [5.37, 8.865, 5.681], [5.37, 14.535, 5.681], [3.223, 2.606, 5.5], [3.223, 8.276, 5.5], [3.223, 13.946, 5.5], [5.018, 5.441, 5.5], [5.018, 11.111, 5.5], [5.018, 16.782, 5.5], [1.713, 4.588, 7.066], [1.713, 10.258, 7.066], [1.713, 15.929, 7.066], [1.03, 1.754, 7.066], [1.03, 7.424, 7.066], [1.03, 13.094, 7.066], [2.73, 2.85, 7.451], [2.73, 8.521, 7.451], [2.73, 14.191, 7.451], [0.014, 0.015, 7.451], [0.014, 5.686, 7.451], [0.014, 11.356, 7.451], [3.796, 1.109, 7.883], [3.796, 6.779, 7.883], [3.796, 12.45, 7.883], [4.446, 3.944, 7.883], [4.446, 9.614, 7.883], [4.446, 15.285, 7.883], [2.822, 5.36, 9.44], [2.822, 11.03, 9.44], [2.822, 16.701, 9.44], [5.422, 2.525, 9.439], [5.422, 8.195, 9.439], [5.422, 13.866, 9.439], [2.181, 3.057, 9.436], [2.181, 8.728, 9.436], [2.181, 14.398, 9.436], [0.565, 0.222, 9.436], [0.565, 5.892, 9.436], [0.565, 11.563, 9.436], [4.416, 3.97, 10.986], [4.416, 9.64, 10.986], [4.416, 15.31, 10.986], [3.829, 1.135, 10.986], [3.829, 6.805, 10.986], [3.829, 12.475, 10.986], [0.001, 17.01, 11.4], [0.001, 5.67, 11.4], [0.001, 11.34, 11.4], [2.747, 2.834, 11.4], [2.747, 8.505, 11.4], [2.747, 14.175, 11.4], [1.084, 1.697, 11.836], [1.084, 7.367, 11.836], [1.084, 13.038, 11.836], [1.665, 4.532, 11.836], [1.665, 10.203, 11.836], [1.665, 15.873, 11.836], [2.687, 0.325, 13.362], [2.676, 5.95, 13.344], [2.678, 11.653, 13.385], [0.074, 3.141, 13.364], [0.08, 8.807, 13.381], [0.051, 14.501, 13.349], [3.307, 2.674, 13.375], [3.312, 8.248, 13.398], [3.302, 13.958, 13.354], [4.944, 5.488, 13.404], [4.943, 11.091, 13.37], [4.937, 16.83, 13.355], [1.68, 4.567, 14.944], [1.676, 10.192, 15.003], [1.661, 15.894, 14.882], [1.075, 1.741, 14.943], [1.084, 7.396, 15.009], [1.053, 13.048, 14.887], [2.754, 2.862, 15.354], [2.781, 8.492, 15.37], [2.718, 14.183, 15.314], [5.502, 0.011, 15.321], [5.514, 5.671, 15.383], [5.479, 11.359, 15.338], [3.827, 1.149, 15.667], [3.882, 6.839, 15.944], [3.766, 12.445, 15.636], [4.413, 4.003, 15.803], [4.432, 9.628, 15.733], [4.404, 15.312, 15.637], [2.894, 5.344, 17.459], [2.754, 11.07, 17.222], [2.813, 16.709, 17.188], [5.467, 2.5, 17.261], [5.513, 8.242, 17.249], [5.392, 13.927, 17.197], [2.198, 3.084, 17.347], [2.233, 8.689, 17.445], [2.097, 14.442, 17.275], [0.604, 0.214, 17.289], [0.606, 5.898, 17.386], [0.55, 11.621, 17.308], [4.447, 3.978, 18.781], [4.484, 9.7, 18.654], [4.289, 15.421, 18.49], [3.947, 1.186, 18.513], [3.954, 6.762, 19.447], [3.799, 12.632, 18.446], [-0.086, 16.92, 19.235], [0.124, 5.502, 19.325], [-0.216, 11.514, 19.254], [2.847, 2.646, 19.273], [2.901, 8.605, 19.358], [2.775, 14.22, 19.226], [0.956, 1.789, 19.672], [1.204, 7.201, 19.769], [0.709, 13.61, 19.684], [1.914, 4.485, 19.716], [1.708, 10.964, 19.761], [1.867, 16.188, 19.67], [6.368, 18.773, 21.725], [9.128, 18.818, 21.796], [7.839, 21.268, 21.761], [6.825, 23.801, 21.781], [10.559, 21.06, 21.781], [9.524, 23.638, 21.704], [8.338, 26.041, 21.902], [7.228, 28.408, 21.733], [11.063, 26.111, 21.85], [9.95, 28.541, 21.822], [8.754, 30.932, 21.824], [7.529, 33.286, 21.704], [11.489, 30.872, 21.665], [10.285, 33.383, 21.814], [7.702, 17.933, 23.827], [10.474, 17.966, 23.865], [9.224, 20.377, 23.858], [8.125, 22.843, 23.828], [6.507, 20.362, 23.824], [10.865, 22.809, 23.802], [9.676, 25.21, 23.873], [8.527, 27.698, 23.896], [6.911, 25.247, 23.894], [11.279, 27.715, 23.856], [10.096, 30.132, 23.88], [8.876, 32.539, 23.87], [7.306, 30.091, 23.84], [11.644, 32.519, 23.835], [6.38, 18.778, 25.975], [9.128, 18.778, 25.975], [7.95, 21.208, 25.975], [6.772, 23.638, 25.975], [10.699, 21.208, 25.975], [9.521, 23.638, 25.975], [8.343, 26.068, 25.975], [7.165, 28.498, 25.975], [11.092, 26.068, 25.975], [9.914, 28.498, 25.975], [8.736, 30.928, 25.975], [7.558, 33.359, 25.975], [11.484, 30.928, 25.975], [10.306, 33.359, 25.975], [7.688, 17.968, 28.131], [10.437, 17.968, 28.131], [9.259, 20.398, 28.131], [8.081, 22.828, 28.131], [6.51, 20.398, 28.131], [10.83, 22.828, 28.131], [9.652, 25.258, 28.131], [8.474, 27.688, 28.131], [6.903, 25.258, 28.131], [11.223, 27.688, 28.131], [10.045, 30.118, 28.131], [8.867, 32.548, 28.131], [7.296, 30.118, 28.131], [11.615, 32.548, 28.131]]}, "run_times": ["search of a film's placings with PET-MAD (176 atoms): 161 s on 16 vCPUs (AMD EPYC).", "r²SCAN+rVV10 relaxation of a slab, 5 runs (56 to 176 atoms): 109 to 1,570 s each on 16 vCPUs (AMD EPYC, Intel Xeon).", "r²SCAN+rVV10 levels of a slab (176 atoms): 233 s on 16 vCPUs (Intel Xeon)."]}